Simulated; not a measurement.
{"formula": "Cs2BiSb2", "space_group": "Fmmm", "property": "refractive index and optical absorption", "method": {"name": "r²SCAN with spin–orbit coupling, by independent particles, with the shift that would give HSE06's gap without the coupling, and without excitons, local fields or phonons", "program": "dft", "known_error": "In our tests it missed 15 measured gaps of compounds of Tl, Pb or Bi by 0.4 eV on average, mostly too low, and eight refractive indices were 4% too high."}, "notes": ["Each transition is smeared by 0.1 eV, which limits how well an onset is placed.", "Local fields, which are strong in a molecule or a molecular ion, would lower the index most along its bonds, and can halve the birefringence.", "The remaining notes are on the crystal's structure and ground state.", "Without spin–orbit coupling, the gap in r²SCAN+rVV10 of a compound of Pb, Bi or Po can be far wider than the real one, as it is in PbTe and Bi₂Te₃."], "caution": "Some of these results are doubtful; see the notes after them.", "values": {"refractive_index_at_long_wavelengths": 3.31, "electronic_permittivity": 11.0, "refractive_index_at_589_nm": 3.16, "refractive_index_at_589_nm_by_polarisation": {"along a": 3.5, "along b": 2.45, "along c": 3.46}, "birefringence_at_long_wavelengths": 1.545, "birefringence_at_589_nm": 1.049, "abbe_number": null, "onset_of_direct_absorption_at_1_per_μm_eV": 0.48, "onset_above_band_gap_eV": 0.07, "onset_of_direct_absorption_at_10_per_μm_eV": 0.95, "direct_absorption_at_589_nm_per_μm": 16, "efficiency_of_an_ideal_solar_cell_0.5_μm_thick_by_direct_absorption_percent": 9.6}, "structure": {"cell": {"a": 9.906, "b": 11.638, "c": 16.482}, "sites": [["Cs", "8f", 0.25, 0.25, 0.25], ["Cs", "8h", 0, 0.2508, 0], ["Bi", "8i", 0, 0, 0.3273], ["Sb", "16n", 0.2494, 0, 0.416]], "relaxed_in": "r²SCAN+rVV10", "starting_structure": "a calculated one, made by putting other elements into a structure from the Materials Project or the Crystallography Open Database and relaxing it with the learned potential PET-OMat"}, "ground_state": {"method": "r²SCAN+rVV10", "program": "dft", "energy_above_hull_meV_per_atom": 30, "magnetic_order": "none"}, "notes_on_the_results": {"notes": ["Every transition is moved up by 0.10 eV, which without the coupling would make the least direct gap 0.44 eV, as in HSE06. The coupling narrows r²SCAN's least direct gap by 0.04 eV, to 0.30 eV, which the shift makes 0.40 eV. It narrows r²SCAN's band gap by 0.04 eV, and the same change turns the 0.44 eV in HSE06 into 0.40 eV.", "The absorption at 589 nm is rough: near that height above the edge, a sum on this k-mesh without the coupling can give over three times the converged absorption. The absorption that is given below without the coupling is the converged one.", "Some polarisation reaches 1 per μm at 0.40 eV, and at 0.79 eV all of them do, a spread of 0.39 eV. By axis, it is first reached at 0.40 eV along a, 0.73 eV along b and 0.79 eV along c.", "Up to 7 eV, the mean ε₂, smoothed by 0.1 eV, has peaks of 9.6 at 1.2 eV, 6.6 at 2.3 eV and 7.4 at 4.9 eV.", "Light of 589 nm lies above the direct gap, so the index there is the real part of a complex one, which we haven't tested and which can change fast with the wavelength. The mean index doesn't rise from 656 nm to 486, where it is 2.82 and 2.35, so it has no Abbe number.", "Sunlight (AM1.5G) offers 66.9 mA/cm² above the band gap of 0.40 eV, of which a film 500 nm thick on a mirror, with no reflection at its front, absorbs 65.6. With only the radiative loss of a perfect absorber with that gap, a film's efficiency would be 9.6%.", "Without the coupling, by the same functional and shift, absorption would reach 1 per μm at 0.50 eV, which is 0.06 eV above its band gap of 0.44 eV; the spread between polarisations would be 0.45 eV; at 589 nm the absorption would be 6.6 per μm and the index 3.40; a film's efficiency would be 10.6%.", "The onsets share the error of HSE06's gap. In our tests on 27 semiconductors to which it gave under 1 eV, HSE06 missed the measured gap by 0.2 eV on average."]}, "run_times": {"this_property": ["r²SCAN single point, 2 runs (10 atoms): 8 s (3×3×3 k-mesh) and 27 s (96 k-points) on 4 vCPUs (Intel Xeon).", "r²SCAN single point with band energies, 2 runs (10 atoms, 45 k-points): 9 s (bands at 12 k-points) and 23 s (bands at 71 k-points) on 4 vCPUs (Intel Xeon 6975P-C).", "HSE06 single point with band energies (10 atoms, 45 k-points, bands at 5 k-points): 22 s on 32 vCPUs (AMD EPYC).", "r²SCAN+SOC single point with band energies (10 atoms, 45 k-points, with a search for the band edges over many further k-points): 38 s on 16 vCPUs (Intel Xeon).", "r²SCAN+SOC ground state and band symmetries (10 atoms, 4×4×4 k-mesh): 1.9 min on 16 vCPUs (Intel Xeon).", "r²SCAN+SOC single point with independent-particle optics (10 atoms, 147 k-points, 1,176-point k-mesh for the optics, 282 bands): 17 min on 16 vCPUs (Intel Xeon).", "r²SCAN single point with independent-particle optics (10 atoms, 147 k-points, 1,176-point k-mesh for the optics, 141 bands): 80 s on 16 vCPUs (Intel Xeon).", "r²SCAN single point with independent-particle optics (10 atoms, 75 k-points, 141 bands, k·p interpolation between the k-points): 79 s on 4 vCPUs (Intel Xeon).", "Together these used 5.9 vCPU-hours."]}}